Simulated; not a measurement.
{"title": "H* + H* → H₂(g), at two bonded surface atoms (In–H and P–H) on InP(111)A-2×2", "sort": "recombinative desorption", "process": "epitaxy on InP from the vapour, or its doping, pretreatment or contamination", "equation": "H* + H* → H₂(g)", "surface": "InP(111)A-2×2: one In vacancy in each 2×2 unit. It is clean but for the reacting site. The site is two bonded surface atoms (In and P), which each bear H. In the equation, * marks a group on the surface.", "series": [{"series": "recombinative desorption, as the face changes (reaction: H* + H* → H₂(g); crystal: InP; cover of the other sites: none)", "what_changes": "the face", "here": "(111)A-2×2, at two bonded surface atoms (In–H and P–H)"}, {"series": "recombinative desorption, as the crystal changes (reaction: H* + H* → H₂(g); face: (111)A-2×2; cover of the other sites: none; site: two bonded surface atoms)", "what_changes": "the crystal", "here": "InP, at two bonded surface atoms (In–H and P–H)"}, {"series": "recombinative desorption, as the reaction changes (crystal: InP; face: (111)A-2×2; cover of the other sites: none; site: two bonded surface atoms)", "what_changes": "the reaction", "here": "H* + H* → H₂(g), at two bonded surface atoms (In–H and P–H)"}], "method": {"slab": "The slab has 8 atomic layers, and was built at the bulk's r²SCAN+rVV10 lattice constants. Its lowest two layers are held, as is the underside's ending of H on three dangling bonds in four. The top's reconstruction and cover were chosen, and weren't tested against others. For this record DFT relaxed all but the 33 held atoms of the slab's 104 (In₄₅P₄₈H₁₁), in a periodic cell of 14.42 by 14.42 Å at 60° (1.80 nm²) that is 27.5 Å high.", "dft": "Plane-wave PAW DFT in our DFT code, with a cutoff of 510 eV (around which the plane waves fade out), a 2×2 mesh of k-points shifted from Γ by 0.5 and 0.5 of a step, Gaussian smearing of 0.02 eV and a dipole correction. Each gas is one molecule in a box, at the same cutoff. Structures were converged on r²SCAN+rVV10's own forces, to 0.03 eV/Å unless a doubt says otherwise, by our optimiser, in which a learned potential only chooses the next point. Each energy is then a single point with a search for lower electronic states, magnetic ones included. The values in HSE06-D3(BJ), rev-vdW-DF2, RPBE and ωB97M-V are such single points on r²SCAN+rVV10's structures, and not those methods' own minima or saddles. RPBE has no dispersion term, so can put a state that dispersion binds, as it does a large adsorbed molecule, far too high.", "search": "Paths were searched with the potential PET-MAD (PET-MAD-S 1.6, learned from r²SCAN without spin), with D3(BJ) added. From 1 choice of reacting atoms it relaxed 95 poses with the bonds half made, tried to climb from 1 of them to saddles, and drove the bonds from 10 other starts, and found 11 paths, repeats included. One of the lowest paths was then tried in DFT. Each saddle has a negative curvature in DFT, and was followed down on both sides. A lower path, or another reaction altogether, may exist.", "zero_point_terms": "They are harmonic, from the vibrations of 8 atoms at and around the reacting bonds, with all the others held. Each is for r²SCAN+rVV10's own states, and needn't suit a method whose value is between others.", "warnings": "The optimiser's points go through the program's interface for dynamics, which can warn of a trajectory's energy whenever the search jumps to an unrelated structure. A real change of electronic state at a given structure shows against its single point, and is then listed as a doubt."}, "known_errors": ["This sort of step missed our check against measurements. Against 6 measured barriers to the desorption of H₂ from Si, Ge and diamond, and of HCl and HBr from Ge, with zero-point terms added and the lowest of our mechanisms for each, r²SCAN+rVV10 was off by 0.33 eV on average (15% of their mean size), and too high in 4. On the same structures the error was 0.34 eV (15%) in HSE06-D3(BJ), 0.43 eV (19%) in rev-vdW-DF2, 0.49 eV (21%) in RPBE. Of 8 differences over 0.3 eV between those cases, r²SCAN+rVV10 had the right sign in 8, and was off by 0.63 eV (39%) on average. Most of the references rest on desorption peaks with an assumed prefactor, and are uncertain by about 15%. The largest misses, on diamond, are each for one mechanism. ", "In 94 random steps of this kind, a second search with two to four times the tries found a path more than 0.1 eV lower, or one with no barrier, in 6, where barriers averaged 1.0 eV. Six slower ones hadn't ended, and neither search can find a mechanism that wasn't among its routes.", "On our structures, mostly of non-metals, VASP's single points repeated 133 of r²SCAN+rVV10's barriers to 0.008 eV on average (1% of their mean size), and 159 reaction energies to 0.012 eV (1%). A finer k-mesh moved such values by under 0.01 eV on average (under 1%), and by 0.17 eV at most.", "Energies are electronic ones, extrapolated to no smearing, with no zero-point, thermal or entropy terms and no spin–orbit coupling. They hold for this slab and coverage, and the slab's size wasn't varied for this case."], "doubts": ["Some of these results are doubtful; see the notes after them."], "reacting_bonds": {"site_and_mechanism": "the two groups join and leave", "bonds_to_form": ["H103–H104"], "bonds_to_break": ["In4–H103", "P13–H104"]}, "outcome": "One saddle was found on the path.", "values": [{"quantity": "barrier", "definition": "The energy of the saddle less that of the surface before the step. The path itself starts 0.60 eV above the latter, and no barrier between those two was calculated.", "eV": {"r²SCAN+rVV10": 1.58, "HSE06-D3(BJ)": 1.67, "rev-vdW-DF2": 1.48, "RPBE": 1.55, "ωB97M-V": 1.89}, "agreement": "The slab's 4 methods with dispersion span 0.41 eV, or 26% of r²SCAN+rVV10's value.", "zero_point_term_to_add_eV": {"r²SCAN+rVV10": -0.1}}, {"quantity": "reverse barrier", "definition": "The energy of the saddle less that of the path's end.", "eV": {"r²SCAN+rVV10": 1.51, "HSE06-D3(BJ)": 1.55, "rev-vdW-DF2": 1.56, "RPBE": 1.64, "ωB97M-V": 1.77}, "agreement": "The slab's 4 methods with dispersion span 0.26 eV, or 17% of r²SCAN+rVV10's value.", "zero_point_term_to_add_eV": {"r²SCAN+rVV10": -0.04}}, {"quantity": "reaction energy", "definition": "The energy of the products apart less that of the surface before the step. It's negative where the step releases energy. The surface after is the lowest of 2 relaxed forms.", "eV": {"r²SCAN+rVV10": 0.13, "HSE06-D3(BJ)": 0.19, "rev-vdW-DF2": -0.04, "RPBE": -0.12, "ωB97M-V": 0.2}, "agreement": "The slab's 4 methods with dispersion disagree on the sign, and span 0.24 eV, or 185% of r²SCAN+rVV10's value. RPBE, without dispersion, has the opposite sign to r²SCAN+rVV10.", "zero_point_term_to_add_eV": {"r²SCAN+rVV10": -0.11}}, {"quantity": "reaction energy before anything leaves", "definition": "The energy of the path's end less that of the surface before the step.", "eV": {"r²SCAN+rVV10": 0.08, "HSE06-D3(BJ)": 0.12, "rev-vdW-DF2": -0.08, "RPBE": -0.09, "ωB97M-V": 0.13}, "agreement": "The slab's 4 methods with dispersion disagree on the sign, and span 0.21 eV. RPBE, without dispersion, has the opposite sign to r²SCAN+rVV10.", "zero_point_term_to_add_eV": {"r²SCAN+rVV10": -0.05}}, {"quantity": "desorption energy of what leaves", "definition": "The energy of the products apart less that of the path's end. It includes the surface's relaxation afterwards, and no barrier to it was searched for.", "eV": {"r²SCAN+rVV10": 0.05, "HSE06-D3(BJ)": 0.07, "rev-vdW-DF2": 0.04, "RPBE": -0.03, "ωB97M-V": 0.07}, "agreement": "The slab's 4 methods with dispersion agree on the sign, and span 0.03 eV.", "zero_point_term_to_add_eV": {"r²SCAN+rVV10": -0.05}}], "rate_constants": {"about": "log₁₀ of rates in s⁻¹ over one saddle at one site, by harmonic transition-state theory. Each takes its method's energies, and r²SCAN+rVV10's quantum vibrations of the atoms that the zero-point terms cover, with those under 50 cm⁻¹ raised to that. The spread is that of the methods with dispersion. It isn't the whole error, since tunnelling, other paths, anharmonic motion and the other atoms' entropy are left out. None is given where a barrier is too low for the theory, or from a molecule that the method binds by under 3kT. They haven't been checked against measurements, and aren't rates of growth or etching.", "tables": [{"of": "From the surface before the step over the saddle.", "rates": [{"celsius": 400, "log10_per_second": {"r²SCAN+rVV10": 2.0, "HSE06-D3(BJ)": 1.4, "rev-vdW-DF2": 2.8, "RPBE": 2.3, "ωB97M-V": -0.3}, "spread_in_decades": 3.1}, {"celsius": 550, "log10_per_second": {"r²SCAN+rVV10": 4.1, "HSE06-D3(BJ)": 3.6, "rev-vdW-DF2": 4.7, "RPBE": 4.3, "ωB97M-V": 2.2}, "spread_in_decades": 2.5}, {"celsius": 700, "log10_per_second": {"r²SCAN+rVV10": 5.5, "HSE06-D3(BJ)": 5.1, "rev-vdW-DF2": 6.0, "RPBE": 5.7, "ωB97M-V": 3.9}, "spread_in_decades": 2.1}]}]}, "states": {"about": "All of these are r²SCAN+rVV10's, unless a key names another method. An atom's number is its place in the cell, and a bonded neighbour is any atom within about 1.3 times the sum of the covalent radii, which at a saddle can be a mere contact. Energies count from the surface before the step, with any arriving gas far away. An imaginary wavenumber is from DFT's curvature along a direction that the optimiser's model gave, so its size is a lower limit. Stiff vibrations are the harmonic ones above 1300 cm⁻¹, of the atoms around the reacting bonds alone. A slab's gap and edges are those of the whole thin slab at its k-points, surface states and underside included, so they aren't the material's own. Those points omit Γ, so they can overstate even the slab's gap, and serve only to compare states. Where a molecule has no bound empty level, its LUMO is a state of its box. The dipole is the whole cell's, and is positive where its positive end is on top.", "in_order": [{"state": "the surface before the step", "is": "a minimum", "energy_eV": 0.0, "lengths_Å": {"H103–H104": 3.92, "In4–H103": 1.74, "P13–H104": 1.42}, "stiff_vibrations_per_cm": [1741, 2366], "bonded_neighbours_Å": {"In4": "H103 1.74, P17 2.54, P14 2.61, P13 2.62", "P13": "H104 1.42, In3 2.51, In25 2.57, In4 2.62", "H103": "In4 1.74", "H104": "P13 1.42"}, "bader_charges_e": {"In4": 0.99, "P13": -0.17, "H103": -0.36, "H104": -0.46}, "gap_eV": {"r²SCAN+rVV10": 1.51, "HSE06-D3(BJ)": 1.9}, "band_edges_from_the_vacuum_eV": {"r²SCAN+rVV10": {"highest_filled": -4.66, "lowest_empty": -3.15}, "HSE06-D3(BJ)": {"highest_filled": -4.85, "lowest_empty": -2.94}}, "dipole_e_Å": 0.0}, {"state": "the path's start", "is": "a minimum", "energy_eV": 0.6, "lengths_Å": {"H103–H104": 3.75, "In4–H103": 1.73, "P13–H104": 1.43}}, {"state": "the saddle", "is": "a saddle", "energy_eV": 1.58, "lengths_Å": {"H103–H104": 1.21, "In4–H103": 1.9, "P13–H104": 1.65}, "angles_deg": {"In4–H103–H104": 78, "P13–H104–H103": 162}, "imaginary_wavenumber_per_cm": 1270, "stiff_vibrations_per_cm": [1407], "bonded_neighbours_Å": {"In4": "H103 1.90, H104 2.04, P17 2.50, P14 2.57, P13 2.76", "P13": "H104 1.65, In3 2.49, In25 2.59, In4 2.76", "H103": "In4 1.90", "H104": "P13 1.65, In4 2.04"}, "bader_charges_e": {"In4": 0.94, "P13": -0.72, "H103": -0.36, "H104": 0.06}, "gap_eV": {"r²SCAN+rVV10": 1.52, "HSE06-D3(BJ)": 1.91}, "dipole_e_Å": 0.05}, {"state": "the path's end", "is": "a minimum", "energy_eV": 0.08, "lengths_Å": {"H103–H104": 0.74, "In4–H103": 3.2, "P13–H104": 3.62}, "stiff_vibrations_per_cm": [4374], "bonded_neighbours_Å": {"In4": "P17 2.50, P13 2.50, P14 2.59", "P13": "In3 2.50, In4 2.50, In25 2.59", "H103": "H104 0.74", "H104": "H103 0.74"}, "bader_charges_e": {"In4": 0.84, "P13": -0.76, "H103": 0.0, "H104": 0.0}, "gap_eV": {"r²SCAN+rVV10": 1.5, "HSE06-D3(BJ)": 1.88}, "dipole_e_Å": 0.19}, {"state": "the surface after the step", "is": "a minimum", "bonded_neighbours_Å": {"In4": "P13 2.50, P17 2.50, P14 2.59", "P13": "In4 2.50, In3 2.50, In25 2.60"}, "bader_charges_e": {"In4": 0.82, "P13": -0.75}, "gap_eV": {"r²SCAN+rVV10": 1.49, "HSE06-D3(BJ)": 1.88}, "band_edges_from_the_vacuum_eV": {"r²SCAN+rVV10": {"highest_filled": -4.51, "lowest_empty": -3.01}, "HSE06-D3(BJ)": {"highest_filled": -4.69, "lowest_empty": -2.81}}, "dipole_e_Å": 0.15}, {"state": "the leaving gas", "is": "a molecule of H₂", "lengths_Å": {"H103–H104": 0.74}, "stiff_vibrations_per_cm": [4431], "bonded_neighbours_Å": {"H103": "H104 0.74", "H104": "H103 0.74"}, "bader_charges_e": {"H103": 0.0, "H104": 0.0}, "homo_lumo_gap_eV": {"r²SCAN+rVV10": 10.91, "HSE06-D3(BJ)": 11.49}}]}, "structures": {"about": "Positions in Å of the reacting groups and the atoms that hold them, with the vacuum along +z. The slab is periodic in its plane, so two bonded atoms may be printed a cell apart. The minima and saddles are r²SCAN+rVV10's.", "the path's start": "In3 13.37 2.17 17.85; In4 9.52 4.47 18.62; P13 10.86 2.33 17.57; P14 7.16 4.18 17.61; P17 10.67 6.57 17.74; In25 10.79 2.04 15.00; H103 9.50 4.17 20.33; H104 11.33 3.61 17.11", "the saddle": "In3 13.18 2.23 17.80; In4 9.68 4.30 18.06; P13 10.74 1.78 17.64; P14 7.17 4.15 17.58; P17 10.71 6.55 17.73; In25 10.75 2.08 15.07; H103 9.77 3.41 19.74; H104 10.16 2.54 18.98", "the path's end": "In3 13.13 2.24 17.79; In4 9.79 4.16 17.80; P13 10.67 1.82 17.72; P14 7.20 4.16 17.60; P17 10.67 6.50 17.72; In25 10.79 2.04 15.14; H103 9.17 4.05 20.93; H104 9.39 3.37 20.73"}, "notes_on_the_results": {"doubts": ["The path's start lies 0.60 eV above the surface before the step. No path up to it was converged, so a higher saddle may lie there."]}, "run_times": ["relaxations with the learned potential PET-MAD and D3(BJ) (104 atoms): 36 s on 8 vCPUs (AMD EPYC).", "search for the step's paths with the learned potential PET-MAD and D3(BJ) (104 atoms): 330 s on 16 vCPUs (Intel Xeon).", "r²SCAN+rVV10 relaxation in our DFT code, with the learned potential PET-MAD choosing the steps, 3 runs (102 to 104 atoms): 92 to 282 s each on 16 vCPUs (AMD EPYC, Intel Xeon).", "r²SCAN+rVV10 single point in our DFT code, with a search for lower electronic states, 7 runs (102 to 104 atoms): 170 to 588 s each on 16 vCPUs (AMD EPYC, AMD EPYC 9755, Intel Xeon).", "r²SCAN+rVV10 search for saddles and their ends in our DFT code, with the learned potential PET-MAD choosing the steps (104 atoms): 1,285 s on 16 vCPUs (Intel Xeon).", "r²SCAN+rVV10 relaxation of a molecule in our DFT code, with the learned potential PET-MAD choosing the steps (2 atoms): 10 s on 8 vCPUs (AMD EPYC).", "r²SCAN+rVV10 single point of a molecule in our DFT code, with a search for lower electronic states (2 atoms): 33 s on 8 vCPUs (AMD EPYC).", "rev-vdW-DF2 single point of a molecule in our DFT code, with a search for lower electronic states (2 atoms): 20 s on 8 vCPUs (AMD EPYC).", "RPBE single point of a molecule in our DFT code, with a search for lower electronic states (2 atoms): 13 s on 8 vCPUs (AMD EPYC).", "HSE06-D3(BJ) single point of a molecule in our DFT code, with a search for lower electronic states (2 atoms): 23 s on 8 vCPUs (AMD EPYC).", "ωB97M-V single point of a molecule in our DFT code, with a search for lower electronic states (2 atoms): 54 s on 8 vCPUs (AMD EPYC).", "rev-vdW-DF2 single point in our DFT code, with a search for lower electronic states (104 atoms): 118 s on 16 vCPUs (AMD EPYC).", "RPBE single point in our DFT code, with a search for lower electronic states (104 atoms): 200 s on 16 vCPUs (AMD EPYC 9755).", "HSE06-D3(BJ) single point in our DFT code, with a search for lower electronic states (104 atoms): 34 s on one H100.", "ωB97M-V single point in our DFT code, with a search for lower electronic states (104 atoms): 92 s on one H100.", "rev-vdW-DF2 single points on 3 structures in our DFT code, with a search for lower electronic states (104 atoms): 406 s on 16 vCPUs (AMD EPYC).", "RPBE single points on 3 structures in our DFT code, with a search for lower electronic states (104 atoms): 287 s on 16 vCPUs (AMD EPYC).", "HSE06-D3(BJ) single points on 3 structures in our DFT code, with a search for lower electronic states (104 atoms): 96 s on one H100.", "ωB97M-V single points on 3 structures in our DFT code, with a search for lower electronic states (104 atoms): 323 s on one H100.", "r²SCAN+rVV10 force constants by finite differences in our DFT code, 4 runs (102 to 104 atoms): 736 to 1,674 s each on 16 vCPUs (AMD EPYC, Intel Xeon 6975P-C).", "r²SCAN+rVV10 force constants by finite differences in our DFT code (2 atoms): 55 s on 8 vCPUs (AMD EPYC)."]}